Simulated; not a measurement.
{"material": "amorphous As₄₁Ge₂₉Te₃₀", "nominal_atomic_percent": {"As": 41.0, "Ge": 29.0, "Te": 30.0}, "how_its_cells_were_made": "A learned potential (a NEP) cooled 6 melts of about 100 atoms (starting temperature 1200 K) at 0.7 K/ps, under 0.3 GPa, and another, PET-MAD, annealed them. VASP, in r²SCAN+rVV10 without spin, then relaxed each glass's atoms and volume at 0 K. The melts were cooled under a load, which was chosen to bring six trial glasses near their measured densities. So fast a quench leaves more disorder than a real glass has, and the composition may really crystallise or unmix.", "cell": "Number 4 of 6. One cell's values scatter about the glass's.", "atoms_in_the_cell": {"As": 42, "Ge": 30, "Te": 31}, "structure": {"method": "A learned potential's quench, last relaxed in r²SCAN+rVV10 by our DFT code.", "cubic_cell_side_angstrom": 14.337, "positions_angstrom": {"As": [[7.51, 1.99, 0.39], [11.52, 9.22, 7.07], [1.92, 6.86, 8.86], [14.12, 2.58, 3.8], [8.0, 1.59, 11.42], [9.81, 12.84, 11.95], [4.2, 13.48, 10.54], [0.46, 0.32, 3.02], [7.8, 12.6, 13.36], [7.26, 4.97, 4.74], [2.6, 3.38, 2.33], [12.77, 11.43, 10.28], [4.13, 6.22, 3.83], [4.78, 6.19, 12.82], [6.91, 9.12, 0.49], [13.79, 10.36, 6.69], [6.56, 0.4, 13.02], [7.35, 5.11, 9.74], [4.96, 3.67, 12.77], [4.62, 5.88, 0.94], [10.93, 10.09, 9.31], [2.76, 0.95, 2.1], [0.85, 4.02, 0.7], [7.07, 5.24, 1.33], [2.62, 7.31, 12.23], [2.18, 10.49, 10.35], [6.5, 3.21, 6.29], [9.83, 1.19, 0.68], [4.94, 5.36, 9.49], [12.83, 12.62, 7.13], [5.67, 6.68, 5.69], [0.47, 14.09, 7.42], [14.15, 7.76, 9.75], [13.0, 10.27, 12.49], [8.4, 5.51, 13.56], [3.44, 8.34, 10.13], [13.09, 3.0, 1.6], [3.3, 12.01, 8.72], [2.99, 0.73, 14.02], [10.18, 3.94, 7.31], [5.35, 10.62, 8.21], [11.36, 8.43, 12.86]], "Ge": [[4.64, 8.34, 1.01], [12.29, 1.53, 5.13], [8.93, 13.27, 1.1], [11.52, 11.94, 13.52], [0.12, 10.07, 9.06], [9.19, 5.82, 6.03], [12.63, 7.34, 1.13], [7.58, 0.7, 8.85], [4.91, 4.83, 7.14], [12.52, 7.16, 8.04], [0.39, 9.17, 0.4], [7.27, 3.94, 11.94], [1.84, 5.79, 4.77], [1.23, 2.28, 13.34], [3.97, 3.35, 10.56], [13.76, 0.85, 12.56], [9.02, 11.61, 8.52], [9.08, 13.87, 5.5], [2.83, 11.37, 2.64], [1.54, 14.29, 5.21], [10.23, 8.14, 10.67], [14.26, 8.88, 4.18], [7.99, 3.2, 8.25], [7.8, 13.58, 3.25], [2.85, 9.22, 13.88], [6.27, 11.65, 5.96], [10.06, 0.89, 12.55], [11.23, 6.27, 4.56], [1.83, 12.77, 13.8], [7.03, 7.43, 12.96]], "Te": [[2.42, 3.92, 6.81], [10.07, 14.05, 8.55], [10.86, 5.8, 9.59], [9.91, 2.53, 4.96], [8.4, 7.81, 7.35], [1.43, 3.66, 11.08], [0.83, 7.04, 2.17], [12.94, 6.36, 12.95], [10.42, 11.14, 1.39], [6.34, 14.23, 6.3], [2.37, 7.9, 6.52], [4.1, 8.92, 3.49], [13.29, 1.86, 7.54], [6.22, 11.46, 3.24], [12.87, 13.9, 0.28], [0.85, 13.39, 11.27], [8.91, 11.1, 5.86], [4.42, 1.3, 8.99], [2.74, 12.01, 5.27], [3.43, 1.88, 5.23], [11.37, 5.04, 2.13], [6.59, 12.28, 9.8], [13.28, 5.59, 6.11], [11.96, 13.24, 4.69], [7.72, 8.76, 10.84], [11.52, 8.75, 3.86], [0.13, 10.99, 2.41], [7.96, 7.51, 2.29], [4.12, 11.37, 13.04], [11.92, 2.25, 11.39], [6.5, 1.45, 2.7]]}}, "density": {"method": "The volume that VASP's r²SCAN+rVV10 gave after the learned potential's quench.", "known_error": "It was about 4% under the measured density in 32 chalcogenide glasses and films.", "g_per_cm3": 5.23}, "thermal_conductivity": {"method": "Calculated by the harmonic theory of Allen and Feldman, in r²SCAN+rVV10 without spin, by our plane-wave PAW DFT code. That relaxed the cell's atoms again at its volume, to 0.003 eV/Å, and found its force constants by perturbation theory, at 300 eV and Γ. They were interpolated to 4×4×4 wavevectors. The long-ranged forces of the Born charges are left out in this cell, where the filled and empty levels at that k-point, which may be a defect's, lie within 0.5 eV, and the levels there are smeared by 0.05 eV. A mode's diffusivity sums its couplings to the others by the heat flux, and we gave that sum's delta function a Gaussian's standard deviation of 0.4 meV, which is four spacings of the lower half of the modes. The modes have Bose–Einstein statistics, and the structure is frozen at every temperature. Anharmonicity, the long free paths of sound waves, any electrons' heat and a film's interfaces are left out.", "known_error": "It usually reads low, and it failed its check on changes. For about 35 chalcogenide glasses and films at room temperature, it gave a median of about 0.75 of the measured value, and 0.6 to 1.15 for eight in ten. Most bulk selenides read about 0.7, as did Ge₂Sb₂Te₅, the best-measured film, while one laboratory's films and two Te-rich glasses mostly read high. It followed the changes among bulk Ge–Ga–Se glasses, but among like tellurides it did worse than assuming none. Other temperatures are unchecked, and many such glasses soften or crystallise below 600 K.", "at_300_k_w_per_m_k": 0.152, "along_x_y_and_z_at_300_k_w_per_m_k": [0.155, 0.144, 0.157], "by_temperature_w_per_m_k": {"100 K": 0.138, "150 K": 0.146, "200 K": 0.15, "250 K": 0.151, "300 K": 0.152, "400 K": 0.153, "500 K": 0.154, "600 K": 0.154}}, "run_times": ["r²SCAN+rVV10 relaxation, perturbation theory and Allen–Feldman sums in our DFT code (103 atoms): 944 s on 16 vCPUs (AMD EPYC)."]}